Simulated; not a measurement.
{"formula": "TlGdSe2", "space_group": "R-3m", "property": "altermagnetism and spin splitting", "method": {"name": "r²SCAN+rVV10", "program": "dft", "known_error": "Its classing of a given order agreed with a second analysis for all 137 antiferromagnets in our tests, so it is as sure as the calculated order and structure."}, "notes": ["These values belong to the calculated collinear order, which may well not be the real one, and another order would have others.", "The values leave out spin–orbit coupling.", "The remaining notes are on the crystal's structure and ground state.", "The gap in r²SCAN+rVV10 is typically 20 to 30% too narrow, by our tests.", "r²SCAN+rVV10 can choose the wrong magnetic order, or give one to a crystal that really has none."], "caution": "The crystal's structure or ground state is in some doubt; see the notes after the results.", "structure": {"cell": {"a": 4.182, "c": 23.038}, "sites": [["Tl", "3a", 0, 0, 0], ["Gd", "3b", 0, 0, 0.5], ["Se", "6c", 0, 0, 0.236]], "relaxed_in": "r²SCAN+rVV10", "starting_structure": "a calculated one from the Materials Project"}, "values": {"is_altermagnet": false, "largest_spin_moment_within_a_sphere_μB": 6.99}, "ground_state": {"method": "r²SCAN+rVV10", "program": "dft", "energy_above_hull_meV_per_atom": 0, "magnetic_order": "antiferromagnetic"}, "notes_on_the_results": {"notes": ["In the calculated order, spins are opposed in 2/3 of the Gd–Gd pairs at 4.18 Å. The real crystal's pattern can be another.", "It isn't an altermagnet, since a translation takes one spin's atoms to the other's, which makes the two spins' bands the same at every k-point. None of the orders that were searched is one.", "The remaining notes are on the crystal's structure and ground state.", "In rougher runs, whose k-points may differ, another magnetic order has nearly the lowest one's energy, and a gap in r²SCAN+rVV10 that is about 0.5 eV wider."]}}